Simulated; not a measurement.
{"material": "amorphous SiO₂/largely crystalline HfO₂ with an oxide layer of 50% Dy and 50% Pr", "family": "dipole layers between amorphous silica and largely crystalline hafnia", "design": {"dopant": "Pr", "codopant": "Dy", "share": 50}, "added_cations_1e14_per_cm2": {"Dy": 3.63, "Pr": 3.63}, "method": "Learned potentials made this structure. NEP89 quenched the two films, and PET-MAD relaxed them, and then, with every mass set to 25 u, melted the middle of the stack at 5000 K, held it at 3200 K for 4.5 ps, cooled it to 1400 K in 9 ps and then to 100 K, and relaxed it. r²SCAN in our DFT code at 500 eV (PAW, Γ point, dipole correction) then relaxed it for up to 12 steps, towards 0.12 eV/Å. Atoms tagged 0 stayed where the potentials put them, and those tagged 2 moved as one body. The undoped stacks' and crystalline oxides' values were calculated beforehand in our DFT code, with the same PAW files. A threshold shift is the vacuum step of a blank, which is the same stack with a layer of HfO₂, less this stack's. The learned potential is poor for open 4f shells, so it melted Y in place of Dy, and only the DFT relaxation tells the two apart. There Dy is trivalent, with its 4f electrons held in the core, so their levels are left out of the gap. The learned potential is poor for open 4f shells, so it melted La in place of Pr, and only the DFT relaxation tells the two apart. There Pr is trivalent, with its 4f electrons held in the core, so their levels are left out of the gap.", "check_against_measurements": "This method missed its check: for six elements, differences between mean shifts were 0.32 V off, where 0.25 was allowed and predicting no change gives 0.44. That supports a large change's direction, and not its size. The other quantities are unchecked. Measured with Dy alone, in other stacks: about −0.25 V from a 1 nm cap, of which an unknown share reached the interface (Van Elshocht et al., Journal of Vacuum Science and Technology B 27, 209, 2009). No measured shift was compared for Pr.", "limits": "There is no silicon channel, gate metal or fixed charge, and the layer was put at the interface by hand. The potentials have no explicit long-range electrostatics. PET-MAD's energies favour large dipoles more than r²SCAN's do, so it probably exaggerates differences between layers. The slab's free faces can set its gap. The melt's height is fixed by an assumed volume for each oxide, which the added thickness mostly repeats.", "note": "This is one small glass. Its step scatters from glass to glass by 0.6 to 1.2 V, depending on the layer, so only the mean of many is a prediction. A state's shares are as our DFT code divides it among the atoms, and another division would give other shares.", "caution": "Some of these results are doubtful; see the notes after them.", "zero_of_the_shifts": "The blank only adds HfO₂ to HfO₂, which should shift nothing, yet its vacuum step lies 0.26 ± 0.05 V from that of the stack with no layer, for an unknown cause. So the zero of these shifts is unsure by about that much, and those from the blank were mostly more negative than the measured ones.", "threshold_shift_of_all_cells_V": {"mean": -0.549, "standard_error": 0.068, "cells": 128, "mean_from_the_stack_with_no_layer": -0.284}, "r2SCAN": {"vacuum_step_hafnia_less_silica_eV": -1.232, "slab_gap_eV": 4.41, "highest_filled_state_shares": {"O": 0.95, "Si": 0.0, "Hf": 0.04, "Dy": 0.0, "Pr": 0.0}, "lowest_empty_state_shares": {"O": 0.47, "Si": 0.01, "Hf": 0.1, "Dy": 0.07, "Pr": 0.35}, "threshold_shift_V": -0.386, "largest_force_left_eV_per_angstrom": 0.713, "dopants": {"Dy": {"effective_coordination_number": 5.24, "oxygen_bond_angstrom": 2.235, "share_of_its_oxygens_on_Si": 0.55, "share_of_its_oxygens_on_Hf": 0.55}, "Pr": {"effective_coordination_number": 5.54, "oxygen_bond_angstrom": 2.417, "share_of_its_oxygens_on_Si": 0.63, "share_of_its_oxygens_on_Hf": 0.47}}, "Si_O_Si_bridges": 40, "oxygens_on_one_Si": 16, "O_O_bonds": 0}, "structure_from_the_learned_potentials": {"cell_angstrom": [10.5, 10.5, 30.0], "elements": "O O O O O O Si Si O Si Si O Si Si O O O Si O O O O O Si O Si O O O O O O Si O O Si Si Si O Si O O O O Si O O O Si O O Si Si Si O Si O O O Si O Si O O O Si O O O Si O O O Hf O Hf O O Hf O O O O O Hf Hf O O O O O O Hf O Hf O O O O Hf O O O O O O Hf Hf Hf Hf O O Hf O O O Hf Hf O O O Hf O O O Hf Hf Hf O Hf O O O Hf Hf O O Hf O O O O O Hf O Dy O O O O O O Pr Pr O O O Pr O Dy O Dy Pr Dy", "tags": "01001011010111000000111110000110010111011001010100001110001000111111111121122112221212221211211211112221111212112222212221212222212112111211211111111111111111111111", "positions_angstrom": [[6.141, 8.973, 7.685], [1.892, 4.319, 13.509], [9.391, 1.949, 9.445], [10.166, 5.298, 6.639], [1.109, 7.838, 10.24], [6.963, 2.756, 8.798], [8.338, 3.184, 9.575], [3.803, 0.026, 14.431], [1.742, 6.793, 5.867], [4.43, 8.742, 10.887], [8.683, 5.002, 7.245], [3.913, 1.014, 13.102], [8.026, 6.38, 11.909], [2.478, 8.173, 13.457], [5.403, 3.307, 6.84], [3.148, 7.397, 8.044], [1.824, 9.548, 8.368], [3.17, 6.574, 6.639], [3.683, 3.306, 8.818], [4.172, 9.455, 9.434], [5.453, 9.882, 11.539], [8.506, 2.895, 13.962], [1.019, 7.686, 12.881], [3.861, 3.274, 10.453], [5.029, 7.283, 10.575], [0.199, 6.823, 6.389], [8.494, 9.266, 6.961], [4.538, 7.1, 5.911], [6.724, 8.22, 5.39], [4.776, 1.99, 10.917], [8.59, 2.971, 19.008], [7.877, 6.436, 7.024], [0.592, 8.653, 8.955], [2.403, 3.238, 11.145], [10.077, 9.801, 9.439], [9.036, 0.402, 9.96], [0.502, 7.025, 11.481], [5.18, 0.947, 12.081], [7.638, 0.006, 9.199], [5.706, 3.84, 16.633], [5.202, 3.182, 18.062], [3.407, 5.007, 6.891], [8.854, 4.558, 8.819], [9.378, 7.116, 11.35], [5.357, 8.448, 6.328], [8.606, 5.147, 12.849], [4.016, 9.436, 6.67], [2.368, 4.32, 16.698], [8.147, 7.855, 6.179], [7.968, 3.675, 6.56], [6.979, 1.038, 6.852], [7.304, 10.127, 7.673], [1.059, 3.382, 16.988], [5.519, 5.775, 10.274], [6.516, 1.118, 12.966], [4.506, 4.257, 7.806], [0.11, 7.644, 7.791], [5.345, 5.358, 8.72], [5.741, 2.69, 15.481], [3.329, 9.028, 8.119], [9.567, 7.525, 5.411], [6.842, 2.643, 7.188], [7.075, 5.777, 10.731], [8.834, 0.196, 11.522], [3.346, 8.496, 12.077], [8.883, 3.526, 12.526], [4.635, 4.619, 11.029], [3.005, 7.213, 14.629], [7.231, 7.422, 12.793], [1.328, 4.091, 12.042], [5.108, 9.617, 14.599], [3.434, 1.058, 15.603], [10.324, 3.65, 24.608], [3.36, 9.301, 19.109], [5.087, 8.135, 18.744], [10.322, 10.341, 23.083], [5.072, 9.222, 22.796], [6.86, 5.39, 20.949], [5.091, 6.792, 20.471], [5.072, 6.5, 22.596], [5.073, 3.971, 22.786], [6.82, 3.651, 24.606], [3.25, 0.097, 20.932], [8.572, 9.226, 22.79], [5.015, 1.409, 20.527], [6.822, 5.089, 23.076], [10.324, 6.457, 24.548], [10.32, 1.207, 24.56], [7.214, 4.276, 17.033], [1.571, 9.221, 22.791], [3.3, 5.417, 20.903], [3.349, 7.916, 20.611], [1.571, 7.748, 24.18], [5.02, 0.162, 18.984], [10.2, 4.206, 19.316], [8.573, 3.976, 22.794], [1.642, 0.226, 18.812], [3.074, 8.957, 17.065], [8.563, 0.193, 19.033], [6.802, 9.45, 19.118], [5.08, 1.25, 22.599], [8.572, 6.503, 22.594], [3.319, 8.897, 24.61], [6.808, 0.152, 20.93], [10.257, 7.941, 20.694], [8.351, 9.889, 14.762], [6.9, 4.224, 19.186], [1.572, 2.502, 24.185], [8.546, 6.851, 20.486], [5.071, 7.75, 24.183], [10.365, 9.48, 17.076], [10.402, 2.67, 20.706], [10.324, 5.087, 23.077], [3.323, 6.454, 24.552], [1.576, 6.498, 22.594], [10.32, 8.898, 24.607], [3.322, 10.335, 23.082], [10.275, 9.388, 19.202], [6.821, 6.457, 24.551], [6.822, 8.899, 24.609], [8.573, 1.255, 22.599], [1.578, 1.497, 20.435], [1.574, 3.968, 22.79], [6.866, 9.503, 17.07], [3.323, 3.648, 24.607], [3.323, 5.087, 23.077], [8.571, 7.753, 24.178], [5.074, 2.503, 24.181], [3.325, 1.206, 24.551], [8.545, 1.557, 20.475], [1.568, 1.248, 22.602], [8.607, 8.19, 18.672], [2.372, 9.671, 14.213], [6.822, 10.341, 23.084], [8.582, 8.629, 16.382], [10.388, 0.144, 20.879], [5.218, 5.504, 18.974], [8.572, 2.503, 24.185], [1.294, 2.899, 18.567], [1.433, 5.557, 18.919], [6.826, 1.208, 24.559], [10.32, 5.405, 20.967], [6.615, 2.661, 20.479], [1.567, 6.797, 20.516], [8.015, 3.282, 11.171], [7.559, 9.534, 12.733], [1.012, 5.509, 11.319], [10.275, 4.36, 17.089], [7.349, 7.092, 15.883], [9.996, 7.076, 15.901], [4.826, 5.038, 16.003], [6.833, 7.956, 20.592], [1.515, 6.895, 16.764], [8.656, 5.274, 15.49], [3.352, 2.578, 20.32], [8.58, 5.499, 19.015], [1.491, 8.149, 18.922], [5.157, 7.786, 16.19], [10.424, 3.276, 12.115], [1.624, 0.145, 16.526], [0.98, 2.18, 15.961], [3.356, 4.267, 18.948], [3.396, 3.357, 14.787], [7.333, 1.359, 14.97]]}, "structure_after_r2SCAN": {"cell_angstrom": [10.5, 10.5, 30.0], "elements": "O O O O O O Si Si O Si Si O Si Si O O O Si O O O O O Si O Si O O O O O O Si O O Si Si Si O Si O O O O Si O O O Si O O Si Si Si O Si O O O Si O Si O O O Si O O O Si O O O Hf O Hf O O Hf O O O O O Hf Hf O O O O O O Hf O Hf O O O O Hf O O O O O O Hf Hf Hf Hf O O Hf O O O Hf Hf O O O Hf O O O Hf Hf Hf O Hf O O O Hf Hf O O Hf O O O O O Hf O Dy O O O O O O Pr Pr O O O Pr O Dy O Dy Pr Dy", "tags": "01001011010111000000111110000110010111011001010100001110001000111111111121122112221212221211211211112221111212112222212221212222212112111211211111111111111111111111", "positions_angstrom": [[6.141, 8.973, 7.685], [2.037, 4.645, 13.157], [9.391, 1.949, 9.445], [10.166, 5.298, 6.639], [1.127, 7.821, 10.21], [6.963, 2.756, 8.798], [8.341, 3.188, 9.584], [3.402, 0.272, 14.153], [1.742, 6.793, 5.867], [4.35, 8.709, 10.885], [8.683, 5.002, 7.245], [3.629, 0.899, 12.668], [8.026, 6.424, 11.924], [2.254, 8.319, 13.376], [5.403, 3.307, 6.84], [3.148, 7.397, 8.044], [1.824, 9.548, 8.368], [3.17, 6.574, 6.639], [3.683, 3.306, 8.818], [4.172, 9.455, 9.434], [5.436, 9.802, 11.5], [8.272, 2.934, 13.955], [0.904, 7.596, 12.786], [3.807, 3.236, 10.428], [4.898, 7.231, 10.599], [0.199, 6.823, 6.389], [8.494, 9.266, 6.961], [4.538, 7.1, 5.911], [6.724, 8.22, 5.39], [4.755, 1.943, 10.725], [8.263, 4.0, 18.878], [7.877, 6.436, 7.024], [0.592, 8.653, 8.955], [2.302, 3.191, 11.022], [10.077, 9.801, 9.439], [9.044, 0.412, 9.948], [0.407, 6.968, 11.361], [5.042, 0.896, 11.911], [7.638, 0.006, 9.199], [5.482, 4.484, 16.514], [4.906, 4.077, 18.023], [3.407, 5.007, 6.891], [8.854, 4.558, 8.819], [9.291, 7.152, 11.196], [5.357, 8.448, 6.328], [8.654, 5.206, 12.85], [4.016, 9.436, 6.67], [2.075, 5.335, 16.605], [8.147, 7.855, 6.179], [7.968, 3.675, 6.56], [6.979, 1.038, 6.852], [7.304, 10.127, 7.673], [0.8, 4.35, 16.878], [5.451, 5.744, 10.297], [6.294, 1.174, 12.861], [4.506, 4.257, 7.806], [0.11, 7.644, 7.791], [5.345, 5.358, 8.72], [5.425, 3.212, 15.516], [3.329, 9.028, 8.119], [9.567, 7.525, 5.411], [6.842, 2.643, 7.188], [6.979, 5.84, 10.834], [8.855, 0.247, 11.511], [3.249, 8.515, 12.07], [8.849, 3.543, 12.602], [4.59, 4.564, 11.029], [2.74, 7.569, 14.718], [7.415, 7.435, 13.011], [1.269, 4.112, 11.895], [4.712, 9.958, 14.608], [3.009, 1.528, 15.076], [9.989, 4.729, 24.395], [3.047, 10.305, 18.893], [4.801, 9.165, 18.512], [9.987, 11.419, 22.87], [4.737, 10.301, 22.583], [6.502, 6.454, 20.722], [4.787, 7.836, 20.238], [4.736, 7.579, 22.383], [4.738, 5.049, 22.573], [6.485, 4.73, 24.393], [2.917, 1.141, 20.699], [8.237, 10.304, 22.577], [4.696, 2.474, 20.286], [6.487, 6.168, 22.864], [9.99, 7.535, 24.335], [9.985, 2.286, 24.347], [6.951, 5.03, 16.874], [1.236, 10.299, 22.578], [2.984, 6.47, 20.683], [3.057, 8.955, 20.399], [1.236, 8.827, 23.967], [4.686, 1.188, 18.753], [9.867, 5.218, 19.147], [8.238, 5.054, 22.581], [1.322, 1.236, 18.548], [2.696, 9.776, 16.891], [8.282, 1.214, 18.862], [6.476, 10.52, 18.886], [4.745, 2.328, 22.386], [8.237, 7.582, 22.381], [2.984, 9.975, 24.397], [6.472, 1.206, 20.694], [9.904, 8.982, 20.521], [8.136, 10.323, 14.587], [6.584, 5.232, 19.003], [1.237, 3.58, 23.972], [8.198, 7.888, 20.274], [4.736, 8.828, 23.97], [10.065, 10.255, 16.905], [10.081, 3.71, 20.546], [9.989, 6.166, 22.864], [2.988, 7.532, 24.339], [1.242, 7.576, 22.381], [9.985, 9.976, 24.394], [2.987, 11.413, 22.869], [9.952, 10.392, 19.035], [6.486, 7.536, 24.338], [6.487, 9.977, 24.396], [8.238, 2.334, 22.386], [1.257, 2.525, 20.212], [1.239, 5.047, 22.577], [6.739, 10.684, 16.846], [2.988, 4.727, 24.394], [2.988, 6.165, 22.864], [8.236, 8.832, 23.966], [4.739, 3.582, 23.968], [2.99, 2.285, 24.338], [8.23, 2.586, 20.292], [1.233, 2.327, 22.389], [8.252, 9.19, 18.528], [2.002, 9.866, 13.966], [6.487, 11.419, 22.871], [8.261, 9.346, 16.316], [10.1, 1.185, 20.676], [4.888, 6.566, 18.672], [8.238, 3.581, 23.972], [0.989, 3.915, 18.465], [1.087, 6.573, 18.734], [6.492, 2.287, 24.346], [9.983, 6.458, 20.762], [6.301, 3.719, 20.346], [1.24, 7.826, 20.322], [8.065, 3.343, 11.176], [7.506, 9.672, 12.677], [0.766, 5.426, 11.078], [9.94, 5.21, 16.873], [6.935, 7.859, 15.968], [9.606, 7.848, 15.716], [4.63, 5.655, 15.8], [6.493, 9.021, 20.392], [1.121, 7.815, 16.646], [8.249, 6.1, 15.252], [3.024, 3.627, 20.169], [8.252, 6.516, 18.804], [1.162, 9.176, 18.797], [4.7, 8.202, 16.184], [10.43, 3.276, 12.304], [1.275, 0.937, 16.308], [0.977, 3.094, 15.912], [3.04, 5.283, 18.786], [3.098, 3.938, 14.908], [6.802, 1.579, 14.948]]}, "notes_on_the_results": {"known_limit": "Where our DFT code holds a lanthanide's 4f shell in the core, it uses pslibrary's PAW files with an added f projector. That projector was set by agreement with VASP, so a repeat in VASP isn't wholly independent. "}, "run_times": ["melt and quench of 2 cells with the learned potential PET-MAD, 64 runs (164 atoms): 3,172 to 6,674 s each on 4 vCPUs (AMD EPYC, Intel Xeon).", "r²SCAN relaxation in our DFT code, 128 runs (164 atoms): 151 to 1,107 s each on 16 vCPUs (AMD EPYC, Intel Xeon).", "HSE06 single point in our DFT code, 4 runs (164 atoms): 592 to 872 s each on 16 vCPUs (AMD EPYC, Intel Xeon)."]}